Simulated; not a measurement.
{"formula": "Cd2Sb2O7", "space_group": "Imma", "property": "infrared spectrum", "method": {"name": "r²SCAN, from the harmonic vibrations at Γ and the Born charges", "program": "dft", "known_error": "In our tests of r²SCAN on 200 measured infrared and Raman lines of 41 crystals, half of the frequencies were within 1.6% and nine in ten within 7%, soft ones worst, but no intensity was compared with a measurement."}, "notes": ["By symmetry, the optical modes are 6Ag + 4B1g + 5B2g + 6B3g, seen in Raman spectra alone; 13B1u + 11B2u + 10B3u, seen in infrared spectra alone; and 8Au, seen in neither.", "Only a few kinds of bond are examined in naming a mode's motion, so it may also stretch others.", "The lines are at their harmonic, transverse frequencies. Stability away from Γ wasn't calculated. Intensities are areas, averaged over directions and for a mole of the formula as it's written. A relative one has the largest as 100, and is null where symmetry forbids the line. Brackets give the direction of the field that is absorbed. Only the main shares of the kinetic energy are given.", "The values leave out spin–orbit coupling.", "The remaining notes are on the crystal's structure and ground state.", "A real form can lie above another if it is made at high pressure or temperature. DFT can also misrank two forms, as r²SCAN puts rutile above anatase, and hcp Co above bcc.", "The gap of an oxide of Zn, Cd, In or tetravalent Sn in r²SCAN is often half the real one."], "caution": "Some of these results are doubtful; see the notes after them.", "values": {"infrared_active_lines": 34, "strongest_line_cm-1": 721, "its_intensity_km_per_mol": 1051, "total_intensity_km_per_mol": 7800, "highest_polar_longitudinal_frequency_cm-1": 838, "lines": [{"frequency_cm-1": 51, "symmetry": "B1u (∥ c)", "relative_intensity": 3, "raman_active": false, "kinetic_energy": "Cd 92%"}, {"frequency_cm-1": 52, "symmetry": "B3u (∥ a)", "relative_intensity": 0, "raman_active": false, "kinetic_energy": "Cd 98%"}, {"frequency_cm-1": 67, "symmetry": "B2u (∥ b)", "relative_intensity": 7, "raman_active": false, "kinetic_energy": "Cd 80%"}, {"frequency_cm-1": 76, "symmetry": "Au", "relative_intensity": null, "raman_active": false, "kinetic_energy": "Cd 98%"}, {"frequency_cm-1": 86, "symmetry": "B1g", "relative_intensity": null, "raman_active": true, "kinetic_energy": "O 100%"}, {"frequency_cm-1": 90, "symmetry": "B1u (∥ c)", "relative_intensity": 8, "raman_active": false, "kinetic_energy": "Cd 84%"}, {"frequency_cm-1": 90, "symmetry": "B3u (∥ a)", "relative_intensity": 0, "raman_active": false, "kinetic_energy": "Cd 88%"}, {"frequency_cm-1": 90, "symmetry": "B2u (∥ b)", "relative_intensity": 5, "raman_active": false, "kinetic_energy": "Cd 66%, Sb 26%"}, {"frequency_cm-1": 99, "symmetry": "Au", "relative_intensity": null, "raman_active": false, "kinetic_energy": "Cd 87%"}, {"frequency_cm-1": 114, "symmetry": "B3u (∥ a)", "relative_intensity": 7, "raman_active": false, "kinetic_energy": "Cd 64%, Sb 30%"}, {"frequency_cm-1": 114, "symmetry": "B2u (∥ b)", "relative_intensity": 1, "raman_active": false, "kinetic_energy": "Cd 51%, Sb 37%"}, {"frequency_cm-1": 116, "symmetry": "B1u (∥ c)", "relative_intensity": 0, "raman_active": false, "kinetic_energy": "Cd 82%"}, {"frequency_cm-1": 146, "symmetry": "B1u (∥ c)", "relative_intensity": 0, "raman_active": false, "kinetic_energy": "Sb 50%, Cd 39%"}, {"frequency_cm-1": 151, "symmetry": "Au", "relative_intensity": null, "raman_active": false, "kinetic_energy": "Sb 81%"}, {"frequency_cm-1": 152, "symmetry": "B3g", "relative_intensity": null, "raman_active": true, "kinetic_energy": "O 100%"}, {"frequency_cm-1": 158, "symmetry": "B3u (∥ a)", "relative_intensity": 0, "raman_active": false, "kinetic_energy": "Sb 74%, O 23%"}, {"frequency_cm-1": 179, "symmetry": "B1u (∥ c)", "relative_intensity": 21, "raman_active": false, "kinetic_energy": "Sb 52%, O 26%, Cd 22%"}, {"frequency_cm-1": 179, "symmetry": "B2u (∥ b)", "relative_intensity": 13, "raman_active": false, "kinetic_energy": "O 38%, Cd 37%, Sb 25%"}, {"frequency_cm-1": 192, "symmetry": "B3g", "relative_intensity": null, "raman_active": true, "kinetic_energy": "O 100%"}, {"frequency_cm-1": 208, "symmetry": "B1u (∥ c)", "relative_intensity": 0, "raman_active": false, "kinetic_energy": "Sb 45%, O 29%, Cd 26%"}, {"frequency_cm-1": 214, "symmetry": "B3u (∥ a)", "relative_intensity": 19, "raman_active": false, "kinetic_energy": "Sb 64%, O 32%"}, {"frequency_cm-1": 218, "symmetry": "Au", "relative_intensity": null, "raman_active": false, "kinetic_energy": "Sb 54%, O 40%"}, {"frequency_cm-1": 225, "symmetry": "B2u (∥ b)", "relative_intensity": 32, "raman_active": false, "kinetic_energy": "O 56%, Sb 39%"}, {"frequency_cm-1": 261, "symmetry": "B2g", "relative_intensity": null, "raman_active": true, "kinetic_energy": "O 100%"}, {"frequency_cm-1": 263, "symmetry": "B2u (∥ b)", "relative_intensity": 0, "raman_active": false, "kinetic_energy": "O 71%, Sb 23%"}, {"frequency_cm-1": 275, "symmetry": "B3u (∥ a)", "relative_intensity": 62, "raman_active": false, "kinetic_energy": "O 79%, Sb 18%"}, {"frequency_cm-1": 283, "symmetry": "B1g", "relative_intensity": null, "raman_active": true, "kinetic_energy": "O 100%"}, {"frequency_cm-1": 285, "symmetry": "B1u (∥ c)", "relative_intensity": 16, "raman_active": false, "kinetic_energy": "O 48%, Sb 48%"}, {"frequency_cm-1": 289, "symmetry": "Au", "relative_intensity": null, "raman_active": false, "kinetic_energy": "O 93%"}, {"frequency_cm-1": 295, "symmetry": "Ag", "relative_intensity": null, "raman_active": true, "kinetic_energy": "O 100%"}, {"frequency_cm-1": 322, "symmetry": "Ag", "relative_intensity": null, "raman_active": true, "kinetic_energy": "O 100%"}, {"frequency_cm-1": 328, "symmetry": "B2u (∥ b)", "relative_intensity": 84, "raman_active": false, "kinetic_energy": "O 45%, Sb 44%"}, {"frequency_cm-1": 332, "symmetry": "Au", "relative_intensity": null, "raman_active": false, "kinetic_energy": "O 98%"}, {"frequency_cm-1": 336, "symmetry": "B3g", "relative_intensity": null, "raman_active": true, "kinetic_energy": "O 100%"}, {"frequency_cm-1": 337, "symmetry": "B2g", "relative_intensity": null, "raman_active": true, "kinetic_energy": "O 100%"}, {"frequency_cm-1": 342, "symmetry": "B3u (∥ a)", "relative_intensity": 0, "raman_active": false, "kinetic_energy": "O 92%"}, {"frequency_cm-1": 343, "symmetry": "B1u (∥ c)", "relative_intensity": 19, "raman_active": false, "kinetic_energy": "Sb 53%, O 42%"}, {"frequency_cm-1": 367, "symmetry": "B1g", "relative_intensity": null, "raman_active": true, "kinetic_energy": "O 100%"}, {"frequency_cm-1": 402, "symmetry": "B2u (∥ b)", "relative_intensity": 12, "raman_active": false, "kinetic_energy": "O 84%"}, {"frequency_cm-1": 412, "symmetry": "B1u (∥ c)", "relative_intensity": 1, "raman_active": false, "kinetic_energy": "O 76%, Sb 22%"}, {"frequency_cm-1": 417, "symmetry": "B2u (∥ b)", "relative_intensity": 0, "raman_active": false, "kinetic_energy": "O 72%, Sb 27%"}, {"frequency_cm-1": 439, "symmetry": "B2g", "relative_intensity": null, "raman_active": true, "kinetic_energy": "O 100%"}, {"frequency_cm-1": 447, "symmetry": "B1u (∥ c)", "relative_intensity": 11, "raman_active": false, "kinetic_energy": "O 85%"}, {"frequency_cm-1": 452, "symmetry": "B3u (∥ a)", "relative_intensity": 81, "raman_active": false, "kinetic_energy": "O 56%, Sb 43%", "motion": "stretches Sb–O"}, {"frequency_cm-1": 455, "symmetry": "Au", "relative_intensity": null, "raman_active": false, "kinetic_energy": "O 60%, Sb 40%"}, {"frequency_cm-1": 455, "symmetry": "Ag", "relative_intensity": null, "raman_active": true, "kinetic_energy": "O 100%"}, {"frequency_cm-1": 461, "symmetry": "B3g", "relative_intensity": null, "raman_active": true, "kinetic_energy": "O 100%"}, {"frequency_cm-1": 463, "symmetry": "Ag", "relative_intensity": null, "raman_active": true, "kinetic_energy": "O 100%"}, {"frequency_cm-1": 470, "symmetry": "B1u (∥ c)", "relative_intensity": 69, "raman_active": false, "kinetic_energy": "O 63%, Sb 36%"}, {"frequency_cm-1": 551, "symmetry": "B3g", "relative_intensity": null, "raman_active": true, "kinetic_energy": "O 100%", "motion": "stretches Sb–O"}, {"frequency_cm-1": 566, "symmetry": "B2u (∥ b)", "relative_intensity": 0, "raman_active": false, "kinetic_energy": "O 92%", "motion": "stretches Sb–O"}, {"frequency_cm-1": 578, "symmetry": "Ag", "relative_intensity": null, "raman_active": true, "kinetic_energy": "O 100%", "motion": "stretches Sb–O"}, {"frequency_cm-1": 591, "symmetry": "B1u (∥ c)", "relative_intensity": 44, "raman_active": false, "kinetic_energy": "O 93%", "motion": "stretches Sb–O"}, {"frequency_cm-1": 646, "symmetry": "B1g", "relative_intensity": null, "raman_active": true, "kinetic_energy": "O 100%", "motion": "stretches Sb–O"}, {"frequency_cm-1": 650, "symmetry": "B2g", "relative_intensity": null, "raman_active": true, "kinetic_energy": "O 100%", "motion": "stretches Sb–O"}, {"frequency_cm-1": 721, "symmetry": "B2u (∥ b)", "relative_intensity": 100, "raman_active": false, "kinetic_energy": "O 93%", "motion": "stretches Sb–O"}, {"frequency_cm-1": 745, "symmetry": "B1u (∥ c)", "relative_intensity": 37, "raman_active": false, "kinetic_energy": "O 94%", "motion": "stretches Sb–O"}, {"frequency_cm-1": 753, "symmetry": "B3u (∥ a)", "relative_intensity": 86, "raman_active": false, "kinetic_energy": "O 94%", "motion": "stretches Sb–O"}, {"frequency_cm-1": 777, "symmetry": "Au", "relative_intensity": null, "raman_active": false, "kinetic_energy": "O 95%", "motion": "stretches Sb–O"}, {"frequency_cm-1": 796, "symmetry": "B3g", "relative_intensity": null, "raman_active": true, "kinetic_energy": "O 100%", "motion": "stretches Sb–O"}, {"frequency_cm-1": 834, "symmetry": "B3u (∥ a)", "relative_intensity": 1, "raman_active": false, "kinetic_energy": "O 94%", "motion": "stretches Sb–O"}, {"frequency_cm-1": 844, "symmetry": "Ag", "relative_intensity": null, "raman_active": true, "kinetic_energy": "O 100%", "motion": "stretches Sb–O"}, {"frequency_cm-1": 872, "symmetry": "B2g", "relative_intensity": null, "raman_active": true, "kinetic_energy": "O 100%", "motion": "stretches Sb–O"}]}, "structure": {"cell": {"a": 7.244, "b": 10.228, "c": 7.388}, "sites": [["Cd", "4a", 0, 0, 0], ["Cd", "4c", 0.25, 0.25, 0.25], ["Sb", "4b", 0, 0, 0.5], ["Sb", "4d", 0.25, 0.25, 0.75], ["O", "4e", 0, 0.25, 0.8468], ["O", "8h", 0, 0.0968, 0.2633], ["O", "16j", 0.2065, 0.1177, 0.5634]], "relaxed_in": "r²SCAN", "starting_structure": "a calculated one from the Materials Project"}, "ground_state": {"method": "r²SCAN", "program": "dft", "energy_above_hull_meV_per_atom": 12, "magnetic_order": "none"}, "notes_on_the_results": {"notes": ["The second strongest line, at 753 cm⁻¹, is 86% as strong as the strongest, so a small error could make them change places.", "The Born charges, as means over directions and each element's atoms, are 2.55 for Cd, 4.93 for Sb and −2.14 for O. A line's dipole needn't follow from the mean Born charges, since their principal values run from −3.19 to −1.60 for O.", "The remaining notes are on the crystal's structure and ground state.", "The crystal lies 12 meV per atom above another structure of this formula, one from the Materials Project in space group Fd-3m."]}, "run_times": {"this_property": ["r²SCAN DFPT Γ-point phonons, permittivity and Born charges with their ground state (22 atoms, 72 k-points, further k-points of its own for the field's response): 3.7 min on 16 vCPUs (Intel Xeon)."]}}